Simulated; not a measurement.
{"formula": "CaCo6P4", "space_group": "P-6m2", "property": "magnetocrystalline anisotropy and orbital moments", "method": {"name": "r²SCAN with spin–orbit coupling, in the projected form, by second variation, summed by tetrahedra, without the spins' canting", "program": "dft", "known_error": "On 20 ferromagnetic metals in our tests, given their measured structures and orders, it had the measured easy direction for 16 and the anisotropy constant within a factor of two for 10, but another order can reverse its sign. r²SCAN has no unique form for spins that can tilt. On 60 random magnets with small cells, in the DFT code but with smearing, older PAW data and coarser k-meshes, the spin–orbit part in its multicollinear form, which we trust less, differed from the projected form's by a median of 21%, and had the other sign for 6."}, "notes": ["The anisotropy is for 0 K, and includes the dipolar energy. We haven't tested the orbital moments against measurements.", "The remaining notes are on the crystal's structure and ground state.", "r²SCAN puts the magnetic metals Cr, Fe and Co too low in energy beside many of their compounds, so one that has been made can seem unstable, most of all where that element is among its competing phases.", "r²SCAN can give a metal moments that are too large, or that the real one lacks, and can choose the wrong order."], "caution": "The crystal's structure or ground state is in some doubt; see the notes after the results.", "values": {"anisotropy_constant_MJ_per_m3": 0.053, "anisotropy_energy_meV_per_magnetic_atom": 0.0071, "easy_axis": "c", "hard_axis": "[120]", "direction_is_clear_of_the_k_point_error": true, "orbital_moments_μB": {"spins along c": {"Co1": 0.019, "Co2": 0.009}, "spins along a": {"Co1": 0.015, "Co2": 0.017}}}, "structure": {"cell": {"a": 6.513, "c": 3.479}, "sites": [["Ca", "1a", 0, 0, 0], ["Co", "3j", 0.5347, 0.4653, 0], ["Co", "3k", 0.2042, 0.7958, 0.5], ["P", "1c", "1/3", "2/3", 0], ["P", "3k", 0.8112, 0.1888, 0.5]], "relaxed_in": "r²SCAN", "starting_structure": "a calculated one from the Open Quantum Materials Database"}, "ground_state": {"method": "r²SCAN", "program": "dft", "energy_above_hull_meV_per_atom": 35, "magnetic_order": "antiferromagnetic", "kind_of_order_is_decided_in_this_method": false}, "notes_on_the_results": {"notes": ["In the calculated order, spins are parallel out to 2.52 Å, and opposed in 2/3 of the Co1–Co1 pairs at 2.58 Å and in none of the Co1–Co2 pairs at 2.65 Å. An element's sites are numbered as they come in the structure. The real crystal's pattern can be another.", "Spin–orbit coupling is added to the collinear state by second variation. In r²SCAN the spin moments within atomic spheres are Co1 ±0.58; Co2 ±0.67 and ±0.54; P2 ±0.03 and 0.00 μB.", "The easiest direction is c. Spins along a cost 0.0071 meV per magnetic atom more, and along [120], the hardest, 0.0114. The barrier between the first two is K = 0.053 MJ/m³, to within about 0.024 from the k-points and how they are summed. The order has less symmetry than the crystal, and this is for the domain whose spins are reversed by the shortest step along [110] and kept by that along a.", "In meV per magnetic atom, the energy along a less that along c is made of +0.0002 from spin–orbit coupling in second variation with smearing, +0.0065 from removing the smearing and +0.0004 from the dipolar fields between the atoms (without a sample's shape). Half the change in each element's spin–orbit energy is Ca +0.0002, Co +0.0004, P −0.0002. That splits what two elements cause together equally between them, and would add up to the first part if second order were exact. The shares leave out what removing the smearing adds, so they are at best a rough guide to which element causes the anisotropy.", "Orbital moments are means over a site's atoms, projected on orthogonalised (Löwdin) atomic orbitals, in second variation, and positive where parallel to the atom's spin.", "The dipolar part is summed over the spin density of the run without spin–orbit coupling. It leaves out each atom's field on itself, taking an atom to be all the points that lie nearest to it.", "In its projected form, r²SCAN sees the spin density only along the direction that is being tested, so a tilt of the spins away from that direction has no exchange field. Symmetry lets the spins cant when they lie along some of these directions. The projected form leaves out the energy of that canting, which can exceed the whole anisotropy, and reverse its sign.", "The finest k-mesh has 1,296 points. The directions' energies are summed on it by tetrahedra, which have no smearing but converge more slowly with the k-mesh. The density, the spin and orbital moments and the elements' shares have a Gaussian smearing of 0.1 eV. The PAW data and the cutoff, of 561 eV, are the defaults of the DFT code.", "The remaining notes are on the crystal's structure and ground state.", "The magnetic order is undecided, since the lowest states are too close to rank with confidence."]}, "run_times": {"this_property": ["r²SCAN single point (22 atoms, 162 k-points, spin-polarised): 54 s on 8 vCPUs (Intel Xeon).", "NumPy and SciPy, dipolar sum over the spin density: 6 s on 8 vCPUs (Intel Xeon).", "r²SCAN single point with force-theorem magnetic anisotropy, continued from the converged state (22 atoms, 162 k-points, 1,296-point k-mesh for the non-self-consistent bands, spin-polarised): 10 min on 8 vCPUs (Intel Xeon).", "Together these used 91 vCPU-minutes."]}}